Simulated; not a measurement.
{"formula": "Ba2EuTe3", "space_group": "P-3m1", "property": "band gap", "method": {"name": "HSE06, without phonons or spin–orbit coupling", "program": "our DFT code", "known_error": "In our tests on three rock-salt chalcogenides of divalent europium, HSE06's gap was 1 to 1.5 eV narrower than the measured one, and we have no test on its other compounds."}, "notes": ["The least direct gap is taken within one spin.", "With divalent europium this gap depends on the code: VASP's is usually about 0.3 eV narrower than our DFT code's.", "Spin–orbit coupling, which is left out, may narrow this gap.", "In our tests on 257 tellurides, it took 0.2 eV off the gap in the median, and up to 0.6.", "HSE06 with spin–orbit coupling isn't set up here for magnets.", "The remaining notes are on the crystal's structure and ground state.", "r²SCAN can make the volume of a compound of divalent Eu 5% too small."], "caution": "The crystal's structure or ground state is in some doubt; see the notes after the results.", "values": {"band_gap_eV": 1.51, "gap_type": "indirect", "valence_top_at": "Γ", "conduction_bottom_at": "M", "least_direct_gap_eV": 1.74, "least_direct_gap_at": "M", "band_gap_with_spin_orbit_eV": null}, "structure": {"cell": {"a": 4.837, "c": 11.906}, "sites": [["Ba", "2d", "1/3", "2/3", 0.326], ["Eu", "1a", 0, 0, 0], ["Te", "1b", 0, 0, 0.5], ["Te", "2d", "1/3", "2/3", 0.8491]], "relaxed_in": "r²SCAN+rVV10", "starting_structure": "a calculated one from the Open Quantum Materials Database"}, "ground_state": {"method": "r²SCAN+rVV10", "program": "our DFT code", "energy_above_hull_meV_per_atom": 15, "band_gap_eV": 0.0, "band_gap_with_spin_orbit_eV": 0.0, "magnetic_order": "ferromagnetic", "kind_of_order_is_decided_in_this_method": false}, "notes_on_the_results": {"notes": ["Both edges belong to the majority spin.", "The structure was relaxed as a metal's, since r²SCAN+rVV10 leaves it no gap.", "The remaining notes are on the crystal's structure and ground state.", "The magnetic order is undecided, since the lowest states are too close to rank with confidence.", "r²SCAN puts europium's filled 4f states too high, which often closes a gap, and then makes its magnetic order unreliable. In that functional the crystal's electrons nearly fill whole bands, so the real one may well be a semiconductor.", "Spin–orbit coupling takes the ground state's density of states at the Fermi level from 0.13 to 0.84 per eV per atom. So large a change may come from a sharp peak, and is then unreliable.", "r²SCAN+rVV10 can choose the wrong magnetic order in a metal."]}, "run_times": {"this_property": ["Our DFT code, HSE06 single point with band energies (6 atoms, 72 k-points, bands at 1 k-point, spin-polarised): 55 s on 16 vCPUs (Intel Xeon)."]}}